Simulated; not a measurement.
{"material": "amorphous Zr₅₀Nb₂₉Ta₁₄Ni₇", "family": "amorphous metals", "design": {"base": "Zr", "second": "Ni", "second_percent": 7, "third": "Ta", "third_percent": 14, "fourth": "Nb", "fourth_percent": 29}, "nominal_atomic_percent": {"Nb": 29.0, "Ni": 7.0, "Ta": 14.0, "Zr": 50.0}, "method": "One cell of this glass, which learned potentials quenched from the melt and DFT then relaxed. One cell's values scatter about the glass's. So fast a quench leaves more disorder than a real glass has, and the composition may really crystallise or unmix. VASP then calculated the cells in r²SCAN at one k-point, without spin. A cell counts as relaxed if no force is over 0.15 eV/Å. For the moduli, our DFT code relaxed the atoms of this cell further, to a tolerance of 0.01 eV/Å, in r²SCAN at one k-point, at VASP's volume and with spin treated as in VASP. No atom moved by more than 0.06 Å. Our DFT code then relaxed the atoms again under each of six strains, at ±1%. A cell gives no moduli if an atom then moves by over 0.15 Å. One k-point is coarse for a metal, so a finer mesh could move the moduli either way. The moduli are Voigt's averages, an upper bound. Neighbours are counted within the mean of their solid-angle shells, and their means are over the atoms. The mean bond length averages each kind of bond's median. The formation energy is from the elements' crystals and molecules, whose runs had their own cutoff and k-meshes, with no correction.", "check_against_measurements": {"summary": "Against measurements on amorphous metals, this method's mean error, and its root-mean-square error in a change, were: density 3% high and 9% (31 cases); Young's modulus 9% low and 17% (58 cases, and 2 with no value). Over amorphous materials of all sorts, they were 1% high and 2% for 50 bond lengths, and 1% high and 13% for 53 coordination numbers. No formation energy or thermal conductivity was compared. Magnetisations were compared almost only for alloys rich in Fe, Co and Ni. The spins start parallel, so a dilute alloy can keep a moment here and really be no ferromagnet, as Co₄₅Y₅₅ did, with 0.12 T. Moduli for which DFT relaxed the atoms under strain, as here, weren't compared with measurements. In those that were, a learned potential proposed how the atoms shift, which relaxes them less fully, and so gives stiffer values. So this record's method is probably further below measured moduli, on average, than that comparison shows.", "properties": {"density": {"bar": "missed, with an error in a change of 9%, against a bar of 5.5% and 80% for predicting no change", "least_change_taken_as_resolved": "10%"}, "Young's modulus": {"bar": "unchecked", "least_change_taken_as_resolved": "22%"}}}, "atoms_in_the_cell": {"Nb": 28, "Ni": 7, "Ta": 14, "Zr": 49}, "density_g_per_cm3": 8.374, "youngs_modulus_gpa": 66.912, "mean_coordination": 12.449, "mean_bond_length_angstrom": 3.082, "formation_energy_ev_per_atom": 0.094, "bulk_modulus_gpa": 122.278, "shear_modulus_gpa": 23.748, "failures": [], "structure_from_the_learned_potential": {"cubic_cell_side_angstrom": 12.598, "positions_angstrom": {"Nb": [[9.009, 1.645, 10.441], [11.771, 0.438, 11.432], [9.587, 2.382, 4.231], [6.616, 7.23, 8.997], [1.856, 4.865, 4.03], [10.505, 9.7, 1.634], [1.911, 12.283, 12.14], [4.311, 1.575, 9.266], [9.512, 12.122, 12.576], [0.933, 2.697, 12.038], [1.536, 6.098, 11.686], [4.491, 9.89, 5.571], [1.912, 6.981, 1.797], [1.244, 1.937, 1.901], [3.467, 11.566, 9.977], [4.516, 2.516, 3.123], [2.849, 0.042, 7.168], [6.095, 5.601, 11.156], [11.103, 3.035, 10.179], [4.721, 7.54, 7.021], [9.518, 7.62, 8.686], [2.933, 12.217, 2.191], [9.506, 4.56, 2.52], [5.669, 8.633, 11.51], [0.303, 12.052, 6.781], [10.155, 7.833, 5.997], [4.31, 5.917, 2.855], [2.693, 4.204, 1.312]], "Ni": [[7.149, 0.212, 0.221], [8.91, 10.711, 5.341], [12.547, 5.877, 5.538], [7.275, 3.565, 6.354], [0.074, 10.371, 12.11], [9.574, 11.625, 10.151], [5.832, 12.446, 2.317]], "Ta": [[8.267, 7.295, 11.227], [4.548, 12.466, 4.447], [10.295, 0.163, 5.933], [11.099, 0.482, 8.678], [5.784, 7.652, 4.427], [8.436, 12.161, 7.915], [9.892, 5.089, 5.159], [4.069, 6.629, 0.151], [0.487, 11.058, 9.647], [12.413, 7.864, 0.223], [6.898, 1.859, 8.362], [7.952, 9.69, 9.661], [12.116, 0.657, 4.038], [5.159, 9.628, 8.974]], "Zr": [[1.941, 6.239, 7.266], [6.473, 2.556, 11.231], [9.33, 12.163, 2.925], [10.993, 5.993, 10.92], [2.469, 9.576, 7.837], [3.559, 3.971, 10.982], [12.082, 3.66, 3.757], [9.434, 2.678, 7.33], [10.502, 9.402, 11.14], [12.261, 11.978, 1.536], [3.643, 6.998, 9.768], [5.721, 4.153, 1.016], [7.38, 0.755, 5.168], [11.346, 10.256, 4.398], [2.485, 9.197, 11.77], [10.698, 2.102, 1.196], [11.246, 5.478, 7.765], [7.465, 1.945, 2.039], [1.321, 1.302, 9.514], [8.732, 7.874, 3.796], [1.19, 9.61, 2.186], [4.892, 11.225, 0.146], [8.729, 4.304, 12.397], [0.133, 8.519, 6.442], [4.386, 5.069, 5.495], [6.709, 7.116, 1.457], [10.591, 10.219, 7.833], [12.295, 2.515, 6.675], [4.26, 9.135, 2.302], [5.307, 4.502, 8.393], [2.175, 1.773, 4.664], [5.59, 11.971, 7.363], [2.576, 7.747, 4.635], [7.406, 9.216, 6.684], [7.589, 6.112, 6.548], [6.983, 4.522, 3.896], [11.901, 7.115, 3.417], [6.589, 12.187, 10.39], [0.273, 7.984, 9.613], [0.873, 4.465, 9.54], [8.406, 4.674, 9.372], [2.579, 3.29, 7.37], [7.82, 9.968, 0.419], [1.861, 11.042, 4.682], [4.083, 1.507, 0.198], [6.796, 10.397, 3.648], [4.985, 2.248, 6.104], [12.227, 4.893, 0.998], [9.761, 7.101, 1.031]]}}, "structure_relaxed_by_dft": {"cubic_cell_side_angstrom": 12.57, "positions_angstrom": {"Nb": [[8.974, 1.654, 10.371], [11.705, 0.443, 11.431], [9.488, 2.454, 4.178], [6.621, 7.205, 8.982], [1.846, 4.867, 3.929], [10.403, 9.637, 1.704], [1.847, 12.203, 12.101], [4.296, 1.522, 9.111], [9.347, 12.05, 12.422], [0.9, 2.719, 11.987], [1.539, 6.062, 11.625], [4.323, 9.954, 5.495], [1.924, 6.995, 1.815], [1.189, 1.964, 1.854], [3.558, 11.673, 10.004], [4.477, 2.529, 3.075], [2.86, 0.181, 7.058], [6.094, 5.527, 11.142], [11.083, 3.01, 9.987], [4.769, 7.664, 6.974], [9.5, 7.577, 8.724], [2.911, 12.187, 2.16], [9.514, 4.564, 2.551], [5.654, 8.479, 11.57], [0.347, 12.077, 6.823], [10.224, 7.899, 6.084], [4.353, 5.9, 2.869], [2.721, 4.206, 1.23]], "Ni": [[7.031, 0.171, 0.182], [8.929, 10.718, 5.358], [12.556, 5.896, 5.572], [7.142, 3.625, 6.379], [0.063, 10.258, 12.086], [9.627, 11.594, 10.044], [5.877, 12.337, 2.285]], "Ta": [[8.275, 7.211, 11.274], [4.537, 12.473, 4.389], [10.285, 0.261, 5.848], [11.053, 0.537, 8.603], [5.78, 7.672, 4.465], [8.415, 12.176, 7.757], [9.889, 5.176, 5.192], [4.053, 6.569, 0.151], [0.368, 11.006, 9.685], [12.392, 7.818, 0.214], [6.886, 1.813, 8.32], [7.925, 9.662, 9.78], [12.109, 0.647, 3.904], [5.07, 9.567, 9.128]], "Zr": [[1.932, 6.257, 7.16], [6.475, 2.48, 11.244], [9.335, 12.168, 2.845], [10.999, 5.859, 10.998], [2.48, 9.741, 7.89], [3.571, 3.897, 10.949], [12.041, 3.629, 3.855], [9.34, 2.758, 7.251], [10.448, 9.333, 11.165], [12.206, 11.869, 1.498], [3.62, 6.938, 9.648], [5.69, 4.045, 1.022], [7.347, 0.884, 5.091], [11.339, 10.247, 4.388], [2.515, 9.148, 11.668], [10.68, 2.054, 1.179], [11.258, 5.436, 7.8], [7.483, 1.909, 1.971], [1.313, 1.267, 9.514], [8.708, 7.796, 3.882], [1.25, 9.596, 2.144], [4.894, 11.128, 0.047], [8.637, 4.271, 12.455], [0.254, 8.681, 6.446], [4.348, 5.035, 5.475], [6.728, 6.971, 1.489], [10.546, 10.244, 7.845], [12.262, 2.533, 6.738], [4.336, 9.111, 2.284], [5.274, 4.499, 8.357], [2.152, 1.826, 4.611], [5.591, 11.808, 7.317], [2.579, 7.74, 4.619], [7.455, 9.207, 6.759], [7.609, 6.162, 6.586], [6.979, 4.509, 3.933], [11.923, 7.102, 3.453], [6.663, 12.16, 10.288], [0.232, 7.918, 9.552], [0.921, 4.46, 9.544], [8.385, 4.646, 9.41], [2.524, 3.329, 7.332], [7.774, 9.827, 0.543], [1.799, 11.107, 4.641], [4.048, 1.41, 0.153], [6.87, 10.439, 3.733], [4.905, 2.224, 6.09], [12.274, 4.852, 1.104], [9.737, 7.071, 1.14]]}}, "run_times": ["tight r²SCAN relaxation in our DFT code, 6 runs (98 to 102 atoms): 60 to 182 s each on 16 vCPUs (AMD EPYC, Intel Xeon).", "r²SCAN relaxations in our DFT code at a strain of each sign, 22 runs (98 to 102 atoms): 109 to 258 s each on 16 vCPUs (AMD EPYC, Intel Xeon)."]}